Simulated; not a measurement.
{"formula": "Mn2TiS4", "space_group": "C2/m", "property": "band gap", "method": {"name": "HSE06, without phonons or spin–orbit coupling", "program": "dft", "known_error": "In our tests on 44 magnetic insulators of 3d metals, HSE06 missed the measured gap, mostly an edge of absorption, by 0.7 eV on average, and was usually too wide."}, "notes": ["HSE06's band edges were sought on its k-mesh, at points where the ground state's bands lie at or near their edges, and where its own levels pointed to a narrower gap. So a place that symmetry doesn't fix is usually taken from those bands, and is only rough.", "HSE06 can hold up moments and open a false gap in a compound that is really a metal, as many with one d electron or a mixed valence are.", "Coordinates of k are in the reciprocal axes of the conventional cell.", "The remaining notes are on the crystal's structure and ground state.", "r²SCAN can choose the wrong magnetic order, or give one to a crystal that really has none."], "caution": "The crystal's structure or ground state is in some doubt; see the notes after the results.", "values": {"band_gap_eV": 0.69, "gap_type": "indirect", "valence_top_at": "near k = (0.06, 0.06, 0.44)", "conduction_bottom_at": "Γ", "least_direct_gap_eV": 0.73, "least_direct_gap_at": "zone-boundary point k = (0, 0, 0.5)"}, "structure": {"cell": {"a": 12.641, "b": 3.553, "c": 6.261, "beta": 116.52}, "sites": [["Mn", "4i", 0.2742, 0, 0.3056], ["Ti", "2a", 0, 0, 0], ["S", "4i", 0.1132, 0, 0.4263], ["S", "4i", 0.3694, 0, 0.0261]], "relaxed_in": "r²SCAN", "starting_structure": "a calculated one from the Open Quantum Materials Database"}, "ground_state": {"method": "r²SCAN", "program": "dft", "energy_above_hull_meV_per_atom": 64, "band_gap_eV": 0.11, "magnetic_order": "antiferromagnetic"}, "notes_on_the_results": {"notes": ["The remaining notes are on the crystal's structure and ground state.", "Calculated moments can open a gap as narrow as this crystal's in one that is really a metal, as r²SCAN's do in TaSe₂, though a real gap may also be wider."]}, "run_times": {"this_property": ["HSE06 single point with band energies, 2 runs (7 atoms, 72 k-points, spin-polarised): 29 s (bands at 6 k-points) and 31 s (bands at 5 k-points) on 16 vCPUs (AMD EPYC).", "PBEsol+U single point (7 atoms, 30 k-points, spin-polarised): 7 s on 4 vCPUs (AMD EPYC).", "HSE06 single point (7 atoms, 72 k-points, spin-polarised): 20 s on 16 vCPUs (AMD EPYC).", "Together these used 22 vCPU-minutes."]}}